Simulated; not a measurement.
{"formula": "Ge2WF8", "space_group": "P-1", "property": "magnetic ground state among collinear orders", "method": {"name": "r²SCAN+U+rVV10 (U = 3 eV on W)", "program": "dft", "known_error": "On oxides and halides with a U in our tests, it told rightly whether a magnet has a net moment or is an antiferromagnet in 158 of 184, missed measured ordered moments by 0.3 μB on average, and gave an order to 10 of 11 that really have none. Its competing phases and elements may have used one too. Put on one zero, their energies agreed within 0.13 meV per atom in nine of ten, but about one magnetic run in fifty ended in another state."}, "notes": ["The moments are spins alone, and a site's is that within a sphere whose radius is about 0.4 of its atom's shortest bond. That holds only a third to three quarters of a 4d or 5d ion's spin.", "A label such as F4 counts that element's sites, in the structure's order.", "The values with spin–orbit coupling rest on a further run, with no atom moved and the spins started along c. All the others leave it out.", "The magnetic orders were compared without spin–orbit coupling, which is strong on W, and can change which is lowest.", "With a U, an order of the d orbitals can distort a crystal far more than it really does."], "caution": "Some of these results are doubtful; see the notes after them.", "structure": {"cell": {"a": 4.687, "b": 5.586, "c": 7.011, "alpha": 107.67, "beta": 103.78, "gamma": 100.91}, "sites": [["Ge", "2i", 0.1662, 0.6741, 0.3876], ["W", "1a", 0, 0, 0], ["F", "2i", 0.0533, 0.634, 0.8652], ["F", "2i", 0.1185, 0.1458, 0.7975], ["F", "2i", 0.1784, 0.3698, 0.522], ["F", "2i", 0.413, 0.1309, 0.1877]], "relaxed_in": "r²SCAN+U+rVV10 (U = 3 eV on W)", "starting_structure": "a calculated one from the Alexandria database"}, "values": {"magnetic_order": "antiferromagnetic", "kind_of_order_is_decided_in_this_method": false, "net_moment_μB_per_formula_unit": 0.0, "site_moments_μB": {"W": [0.89, -0.89], "F4": [0.03, -0.03]}, "with_spin_orbit": {"sizes_of_spin_moments_μB": {"W": 0.87}}, "without_it_on_the_same_k_points": {"sizes_of_spin_moments_μB": {"W": 0.89}}, "list_of_orders_from_another_structure_or_filling": [{"order": "the ground state's order (spins opposed in all of the W–W pairs at 4.69 Å, all at 5.59 Å, half at 7.27 Å and none at 7.29 Å)", "energy_meV_per_magnetic_atom": -2.3}, {"order": "spins opposed in all of the W–W pairs at 4.69 Å, none at 5.59 Å, none at 7.27 Å and all at 7.29 Å", "energy_meV_per_magnetic_atom": -1.8}, {"order": "spins opposed in none of the W–W pairs at 4.69 Å, all at 5.59 Å, half at 7.27 Å and all at 7.29 Å", "energy_meV_per_magnetic_atom": -0.6}, {"order": "spins opposed in none of the W–W pairs at 4.69 Å, none at 5.59 Å, all at 7.27 Å and none at 7.29 Å", "energy_meV_per_magnetic_atom": -0.1}, {"order": "parallel spins", "energy_meV_per_magnetic_atom": 0}]}, "ground_state": {"method": "r²SCAN+U+rVV10", "program": "dft", "energy_above_hull_meV_per_atom": 37}, "notes_on_the_results": {"notes": ["By their coarse meshes of k-points, the list's energies can be several meV off.", "The runs in the list of orders had another structure, spin state or filling of the orbitals than the ground state, so their energies don't measure the coupling of its spins.", "The crystal's relaxation began in space group C2/m with 11 atoms in the primitive cell, and didn't keep that symmetry.", "The magnetic order is undecided, since the lowest states are too close to rank with confidence. One of them has a net moment of 2.0 μB per formula unit, and the values are for another. Spins are opposed in all of the W–W pairs at 4.69 Å and in all at 5.59 Å. The spins form alternating (−1 1 1) layers, 3.3 Å apart.", "This is the lowest state found from 16 collinear starts. The list's distances and energies, per W, are from rougher runs with fewer k-points, on one structure from earlier in the search, far from the final one. With the two compared states relaxed and with the full k-points, this state lies 0.4 meV per W below parallel spins. The gap depends on the order: in r²SCAN+U+rVV10 and on the same k-points, another state, with a net moment of 2.0 μB per formula unit, has a gap that is 0.14 eV narrower.", "Parallel spins gain 161 meV per W by a distortion that changes the crystal's symmetry, to which an opposed order led, and the comparison allows for that.", "The electrons with a U may settle in several states, and this is the lowest that a search found in this cell. The orbitals with a U have less symmetry than the starting structure, and the atoms were free to follow.", "The gap in r²SCAN+U+rVV10 may be too narrow, but a U on Mo or W can also open a gap in a crystal that is really a metal."]}}